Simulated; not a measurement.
{"formula": "InSeCl", "space_group": "P2_1/c", "property": "refractive index and optical absorption", "method": {"name": "r²SCAN+rVV10 by independent particles, moved to HSE06's gap, without excitons, local fields, phonons or spin–orbit coupling", "program": "dft", "known_error": "In our tests on 54 crystals with direct gaps over 1.2 eV, it missed the refractive index measured below the gap by 3% on average, while Abbe numbers were about a quarter too high, and absorption near the edge was often only half the measured."}, "notes": ["Local fields would lower the index and the absorption most for light polarised perpendicular to its layers. In our tests on four layered semiconductors, that index less the one within the layers was 0.2 to 0.6 too high, so a large birefringence may be half the real one, and a small one many times too small or of the wrong sign.", "The onsets share the error of HSE06's gap. In our tests on 150 semiconductors to which it gave 1 to 4 eV, HSE06 missed the measured gap by 0.3 eV on average, and was up to about 1 eV too narrow in ionic ones.", "The remaining notes are on the crystal's structure and ground state.", "The gap in r²SCAN+rVV10 is typically 20 to 30% too narrow, by our tests."], "structure": {"cell": {"a": 6.665, "b": 7.504, "c": 6.892, "beta": 112.87}, "sites": [["In", "4e", 0.0278, 0.1257, 0.2342], ["Se", "4e", 0.2496, 0.1199, 0.9822], ["Cl", "4e", 0.2457, 0.6232, 1.0096]], "relaxed_in": "r²SCAN+rVV10", "starting_structure": "a guess, made by putting other elements into another crystal's structure, and relaxing or resizing it with learned potentials"}, "values": {"refractive_index_at_long_wavelengths": 2.29, "electronic_permittivity": 5.25, "refractive_index_at_589_nm": 2.42, "refractive_index_at_589_nm_by_polarisation": {"at 9° from a": 2.36, "nearly perpendicular to the ab plane": 2.43, "along b": 2.46}, "birefringence_at_long_wavelengths": 0.101, "birefringence_at_589_nm": 0.105, "abbe_number": 13, "onset_of_direct_absorption_at_1_per_μm_eV": 3.03, "onset_above_band_gap_eV": 0.13, "onset_of_direct_absorption_at_10_per_μm_eV": 3.71, "direct_absorption_at_589_nm_per_μm": 0, "efficiency_of_an_ideal_solar_cell_0.5_μm_thick_by_direct_absorption_percent": 4.4}, "ground_state": {"method": "r²SCAN+rVV10", "program": "dft", "energy_above_hull_meV_per_atom": 0, "magnetic_order": "none"}, "notes_on_the_results": {"notes": ["Every transition is moved up by 0.49 eV, which makes the least direct gap 2.91 eV, as in HSE06. That is also its band gap, to within 0.02 eV.", "The transition across r²SCAN+rVV10's least direct gap, at Γ, is allowed: its Kane energy 2|p|²/m is 1.87 eV, as a mean over polarisations. That is summed over the 2 transitions within about 0.03 eV of the lowest.", "Some polarisation reaches 1 per μm at 2.92 eV, and at 3.27 eV all of them do, a spread of 0.35 eV. The first polarisation lies at 9° from a and the last along b, 90° apart.", "Up to 10 eV, the mean ε₂, smoothed by 0.1 eV, has peaks of 6.9 at 5.3 eV, 6.9 at 6.0 eV and 8.0 at 7.1 eV.", "Sunlight (AM1.5G) offers 2.4 mA/cm² above the band gap of 2.90 eV, of which a film 500 nm thick on a mirror, with no reflection at its front, absorbs 1.8. With only the radiative loss of a perfect absorber with that gap, a film's efficiency would be 4.4%."]}, "run_times": {"this_property": ["HSE06 single point with band energies (12 atoms, 36 k-points, bands at 9 k-points): 27 s on 16 vCPUs (Intel Xeon).", "r²SCAN+rVV10 single point with independent-particle optics (12 atoms, 48 k-points, 24-point k-mesh for the optics, 130 bands, k·p interpolation between the k-points): 2.8 min on 4 vCPUs (Intel Xeon).", "r²SCAN+rVV10 single point with independent-particle optics (12 atoms, 48 k-points, 1 k-point for the optics, 22 empty bands): 44 s on 4 vCPUs (Intel Xeon).", "Together these used 21 vCPU-minutes."]}}